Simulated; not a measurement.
{"formula": "Ca5Pt3", "space_group": "I4/mcm", "property": "electric field gradients and quadrupole couplings", "method": {"name": "r²SCAN", "program": "dft", "known_error": "These runs use's own PAW data, which differ from the ground state's."}, "notes": ["The gradients are for atoms at rest. Vzz is the tensor's principal value of largest size. A coupling is the size of eQVzz/h, for the isotope's tabulated quadrupole moment Q (Stone, IAEA, INDC(NDS)-0833, 2021). A site's number counts its element's sites in the structure's order.", "Spin–orbit coupling is left out, which can move the gradients at and beside Pt. In our tests it moved some heavy elements' by next to nothing, and Bi's in Bi₂Se₃ by over half."], "caution": "Some of these results are doubtful; see the notes after them.", "values": {"sites": {"Ca1": {"Vzz_1e21_V_per_m2": 4.64, "asymmetry": 0.0, "isotope": "43Ca", "quadrupole_coupling_size_MHz": 4.58, "highest_NQR_line_MHz": 0.981}, "Ca2": {"Vzz_1e21_V_per_m2": 0.8, "asymmetry": 0.91, "isotope": "43Ca", "quadrupole_coupling_size_MHz": 0.788, "highest_NQR_line_MHz": 0.154}, "Pt1": {"Vzz_1e21_V_per_m2": -40.5, "asymmetry": 0.0, "Vzz_axis": "along c (towards a neighbouring Pt)"}, "Pt2": {"Vzz_1e21_V_per_m2": -17.5, "asymmetry": 0.51, "Vzz_axis": "along c"}}}, "structure": {"cell": {"a": 11.405, "c": 5.957}, "sites": [["Ca", "4b", 0, 0.5, 0.25], ["Ca", "16k", 0.0833, 0.2107, 0], ["Pt", "4a", 0, 0, 0.25], ["Pt", "8h", 0.1553, 0.6553, 0]], "relaxed_in": "r²SCAN", "starting_structure": "a calculated one from the Materials Project"}, "ground_state": {"method": "r²SCAN", "program": "dft", "energy_above_hull_meV_per_atom": 33, "magnetic_order": "none"}, "notes_on_the_results": {"notes": ["By Löwdin's projections in the DFT code, Pt1's d orbitals hold 9.17 electrons, and dxy + dx²−y² − (dxz + dyz)/2 − dz² is +0.10, with z along the axis of Vzz; Pt2's d orbitals hold 9.24 electrons, and dxy + dx²−y² − (dxz + dyz)/2 − dz² is −0.01, with z along the axis of Vzz. These counts move charge from anions to cations, so they compare only between sites with like neighbours, and to about 0.03 electron. A positive imbalance makes Vzz more positive, but uneven p orbitals, which aren't counted, often outweigh it.", "The gradient at Pt1 and Pt2 is what is left of large parts that cancel.", "At Ca1 and Ca2, a coarser mesh of k-points may change the gradient by up to a quarter, or by 0.04 × 10²¹ V/m² where it is small.", "We haven't compared a gradient at Pt1 and Pt2 with measurement, so the known error doesn't cover it.", "Where the asymmetry is near 1, Vzz's sign and axis say little.", "The remaining notes are on the crystal's structure and ground state.", "Another structure of this formula, one built by analogy with a form of Ca₅Zn₃, in space group I4/mcm too but with its atoms arranged differently, lies 26 meV per atom below the crystal."]}, "run_times": {"this_property": ["r²SCAN single point with electric field gradients (16 atoms, 648 k-points): 2.5 min on 4 vCPUs (Intel Xeon).", "r²SCAN single point with electric field gradients on a coarser k-mesh as a check (16 atoms, 320 k-points): 59 s on 4 vCPUs (Intel Xeon).", "r²SCAN single point (16 atoms, 320 k-points): 17 s on 16 vCPUs (AMD EPYC).", "Together these used 18 vCPU-minutes."]}}